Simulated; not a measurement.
{"formula": "Sr3Mg2Au4Ga2", "space_group": "P-3m1", "property": "optical response and colour of a metal", "method": {"name": "r²SCAN", "program": "dft", "known_error": "In our tests on 21 metals, its reflectance near 633 nm missed the measured one by 4 percentage points in the median, but by 19 to 28 in copper, TiN and AuAl₂, and in an earlier test by 38 in VN."}, "notes": ["The spectrum is that of independent particles, without local fields or spin–orbit coupling. The free electrons' damping isn't calculated, but taken as 0.1 eV. The transitions between bands are smeared by 0.1 eV, and their lifetimes, which would smooth peaks and dips, are left out.", "A reflectance is a flat surface's at normal incidence, and the colour is that of its mirror reflection in daylight. They and ε are means over polarisations. The film is free-standing and has that mean ε, and the sunlight is AM1.5G. The sphere is far smaller than the wavelength, and a value for a range is a mean over photon energy. The dip is the lowest clear local minimum from 390 to 750 nm, and its place is only rough.", "r²SCAN puts the filled d bands of Au too high, so any transitions from them begin too low, in a true metal by some tenths of an eV.", "The lowest plasmon is taken as the first energy at which ε₁ rises through zero with an ε₂ under 2, or under 5 if that zero is sharp. The strongest peak of energy loss can lie far higher."], "values": {"unscreened_plasma_energy_of_free_electrons_eV": 4.39, "least_unscreened_plasma_energy_over_polarisations_eV": 3.55, "polarisation_of_plasmon_and_onset": "across c", "lowest_plasmon_eV": 3.89, "interband_onset_eV": null, "width_of_clear_window_above_plasmon_eV": 0.0, "reflectance_percent": {"450 nm": 69, "550 nm": 69, "633 nm": 66, "650 nm": 65}, "permittivity_at_633_nm": {"ε1": -10, "ε2": 16}, "dip_in_reflectance": {"wavelength_nm": 700, "reflectance_percent": 63}, "interband_ε2": {"0.5 eV": 47, "0.75 eV": 32, "1 eV": 26, "1.25 eV": 22, "1.5 eV": 21, "2 eV": 15, "3 eV": 3.2, "5 eV": 4.9}, "plasmonic_quality_−ε1/ε2_at_633_nm": 0.62, "colour_CIELAB": {"L*": 86, "a*": -4, "b*": -1, "C*": 4}, "sunlight_absorbed_by_an_opaque_piece_percent": 32, "daylight_through_a_10_nm_film_percent": 30, "width_of_hyperbolic_range_eV": 0.0, "absorption_of_a_small_sphere_in_water_um2_per_um3": {"400 to 700 nm": 32, "700 to 1350 nm": 5.9}, "mean_interband_ε2_from_800_to_2500_nm": 28}, "structure": {"cell": {"a": 4.524, "c": 15.881}, "sites": [["Sr", "1a", 0, 0, 0], ["Sr", "2c", 0, 0, 0.2671], ["Mg", "2d", "1/3", "2/3", 0.4396], ["Au", "2d", "1/3", "2/3", 0.1326], ["Au", "2d", "1/3", "2/3", 0.6115], ["Ga", "2d", "1/3", "2/3", 0.8653]], "relaxed_in": "r²SCAN", "starting_structure": "a calculated one from the Alexandria database"}, "ground_state": {"method": "r²SCAN", "program": "dft", "energy_above_hull_meV_per_atom": 61, "magnetic_order": "none"}, "notes_on_the_results": {"notes": ["The free electrons' plasma energy is 4.39 eV (4.8 across c and 3.6 along c). The plasmon is given for light polarised across c, where the crystal conducts best. With the transitions between bands, the lowest plasmon lies at 3.89 eV, where that polarisation's ε₁ rises through zero and ε₂, with the free electrons' part, is 1.5. By axis, the lowest plasmons are: 3.89 eV across c and none under 8 eV (a zero at 3.59 eV is too damped) along c.", "Up to 8 eV, the mean ε₂ of the transitions between bands has a local peak of 4.9 at 5.0 eV. For light polarised across c, the ε₂ of the transitions between bands is already over 1 at 0.3 eV, the lowest energy that is looked at, so no onset is given. It is over 1 at the plasmon, so no clear window, in which it would stay under 1, opens there.", "Between 0.5 and 5 eV, a small sphere of it in water absorbs with its most prominent peak at 3.56 eV, where its cross-section for each volume is 127 μm² per μm³ and ε is −2.8 + 2.1i for the polarisation that absorbs most. The sphere's plasmon needs ε₁ near −3.5 and a small ε₂.", "From 4.97 eV to 5.70 eV, ε₁ is negative for one polarisation and positive for another, and that is the widest of several such stretches. But to count as hyperbolic it has to be larger in size than ε₂ in both, and no such range is 0.05 eV wide. Within that stretch it comes nearest at 5.16 eV, where ε is −0.53 + 4.5i across c and 1.0 + 4.5i along c."]}, "run_times": {"this_property": ["r²SCAN single point with independent-particle optics (11 atoms, 225 k-points, 171 bands, k·p interpolation between the k-points): 1.7 min on 4 vCPUs (AMD EPYC)."]}}